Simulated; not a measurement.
{"formula": "PrCr2Si2C", "space_group": "P4/mmm", "property": "orbital make-up of the electronic states", "method": {"name": "r²SCAN, with Löwdin's projections of the states", "program": "our DFT code", "known_error": "In our tests on 61 crystals, our DFT code and VASP agreed within 0.05 eV on a centre and 1 point on a share nine times in ten, but another choice of orbitals often changes a share by 10 to 60% of itself, and typically moves a centre by 0.1 eV, or by 0.3 for an early metal's d and 0.7 for a metal's p."}, "notes": ["Our DFT code projects the states on free atoms' orbitals, made orthogonal by Löwdin's method, and our own script averages over energy, so counts and shares are approximate.", "A shell's centre is the mean energy of the middle 80% of its filled states, over all its element's atoms, and its marks are the means around their 10% and 90% points. Its count includes its share of the bonds, so a formally empty shell has one too.", "Energies are from the Fermi level, and states are counted down to −17 eV. A shell may have gaps between its marks, so its centre is a mean and needn't be a level. Weight in a distant band can pull a mark far out, and the centre too.", "Densities of states are of both spins, and are converged to about 5%, except beside narrow peaks and in dips. Those at the Fermi level are averaged over about 0.1 eV, so beside a steep edge they take in its tail.", "The rest of the states lies in shells that aren't named, such as most elements' outer s, or in no orbital, as between the atoms. Most metals' empty p shells aren't projected on, so their neighbours' counts and shares take in part of that weight.", "The d shell of Pr is wide enough to take in part of the neighbours' states, so its weight in the filled states and at the Fermi level can be too high.", "The remaining notes are on the crystal's structure and ground state.", "Pr is calculated as trivalent, with its 4f electrons held in the core, so their moment and levels are left out. Its PAW file is pslibrary's, regenerated with an added f projector that was set by agreement with VASP.", "r²SCAN puts the magnetic metals Cr, Fe and Co too low in energy beside many of their compounds, so one that has been made can seem unstable, most of all where that element is among its competing phases.", "r²SCAN can give a metal moments that are too large, or that the real one lacks, and can choose the wrong order."], "structure": {"cell": {"a": 3.997, "c": 5.521}, "sites": [["Pr", "1a", 0, 0, 0], ["Cr", "2e", 0, 0.5, 0.5], ["Si", "2h", 0.5, 0.5, 0.2259], ["C", "1b", 0, 0, 0.5]], "relaxed_in": "r²SCAN", "starting_structure": "a calculated one from the Materials Project"}, "values": {"filled_shells": {"Pr 5d": {"electrons_per_atom": 2.4, "centre_eV": -3.36, "lower_mark_eV": null, "upper_mark_eV": -0.6}, "Cr 3d": {"electrons_per_atom": 5.1, "centre_eV": -2.6, "lower_mark_eV": -5.9, "upper_mark_eV": -0.7}, "Si 3p": {"electrons_per_atom": 2.8, "centre_eV": -3.42, "lower_mark_eV": -6.8, "upper_mark_eV": -1.5}, "C 2p": {"electrons_per_atom": 3.1, "centre_eV": -4.23, "lower_mark_eV": -5.9, "upper_mark_eV": -2.4}}, "states_at_the_fermi_level_per_eV_per_atom": 0.43, "mean_states_per_eV_per_atom_in_ranges_from_the_fermi_level": {"−1.5 to 0 eV": 0.46, "−0.3 to 0 eV": 0.4, "0 to 0.3 eV": 0.44, "0 to 1.5 eV": 0.64}, "shares_at_the_fermi_level_percent": {"Cr 3d": 56, "Pr 5d": 21, "Si 3p": 12, "C 2p": 6, "the rest": 6}, "states_at_the_fermi_level_per_eV_per_atom_of_its_element": {"Pr 5d": 0.54, "Cr 3d": 0.71, "Si 3p": 0.15, "C 2p": 0.15}}, "ground_state": {"method": "r²SCAN", "program": "our DFT code", "energy_above_hull_meV_per_atom": 34, "magnetic_order_without_4f_moments": "antiferromagnetic"}, "notes_on_the_results": {"notes": ["Part of Pr 5d lies far down, among the s bands, which pull its lower mark down to −8.8 eV, so that isn't given as a value.", "Within 1.5 eV of the Fermi level the density of states, per eV and atom and averaged over about 0.1 eV, is highest (0.91) at +1.00 eV. Within 1.5 eV of the Fermi level it is lowest (0.30) at −0.50 eV."]}, "run_times": {"this_property": ["Our DFT code, r²SCAN single point with density of states (12 atoms, 324 k-points, 1,734-point k-mesh for the density of states, spin-polarised): 37 s on 16 vCPUs (AMD EPYC)."]}}